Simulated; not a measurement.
{"formula": "KBeGaCl4", "space_group": "P2_1/m", "property": "relaxed structure and formation energy", "method": {"name": "r²SCAN+rVV10", "program": "dft"}, "notes": ["The hull is built from a list of measured and predicted phases of these elements, in the same method. Most of those were relaxed by a learned potential and then loosely by DFT, which in a few left the potential's cell as it was.", "A label such as Cl1 counts that element's sites, in the structure's order.", "The formation energy is relative to bcc K, hcp Be, α-Ga and Cl₂ molecules.", "Our list of phases has no other structure of this formula, so none was compared.", "The gap of a halide in r²SCAN+rVV10 is typically 25 to 35% too narrow, by our tests."], "structure": {"cell": {"a": 6.352, "b": 6.608, "c": 8.642, "beta": 108.43}, "sites": [["K", "2e", 0.2078, 0.25, 0.0259], ["Be", "2e", 0.8164, 0.25, 0.2281], ["Ga", "2e", 0.2858, 0.25, 0.5584], ["Cl", "2e", 0.5904, 0.25, 0.3463], ["Cl", "2e", 0.6783, 0.25, 0.982], ["Cl", "4f", -0.0227, 0.5074, 0.7055]], "relaxed_in": "r²SCAN+rVV10", "before_relaxation": {"source": "a calculated one from the Alexandria database", "space_group": "P2_1/m", "cell": {"a": 6.657, "b": 6.764, "c": 8.992, "beta": 105.36}, "sites": [["K", "2e", 0.2195, 0.25, 0.0317], ["Be", "2e", 0.8018, 0.25, 0.2257], ["Ga", "2e", 0.2477, 0.25, 0.5369], ["Cl", "2e", 0.5804, 0.25, 0.3405], ["Cl", "2e", 0.6872, 0.25, 0.9935], ["Cl", "4f", 0.0044, 0.5103, 0.713]]}}, "values": {"formation_energy_eV_per_atom": -1.638, "energy_above_hull_meV_per_atom": 65, "cohesive_energy_eV_per_atom": 3.51, "band_gap_eV": 4.55, "gap_is_direct": false, "least_direct_gap_eV": 4.84, "density_g_per_cm3": 2.51, "volume_Å3_per_atom": 24.58, "magnetic_order": "none", "dimensions_of_bonding": 3, "is_polar": false, "nearest_neighbours_Å": {"Be–Cl": 2.01, "Ga–Cl": 2.86, "K–Cl": 3.05}, "neighbours": {"K": "9 Cl at 3.05 to 3.39 Å", "Be": "4 Cl (1 at 2.01, 1 at 2.03 and 2 at 2.04 Å) [BeCl₄ tetrahedron, angles 104 to 113°]", "Ga": "5 Cl (2 at 2.86, 1 at 3.06 and 2 at 3.15 Å) [2 more Cl at 3.44 Å]", "Cl1": "1 Be at 2.01 Å, 1 K at 3.05 Å and 1 Ga at 3.06 Å", "Cl2": "1 Be at 2.03 Å and 4 K (1 at 3.13, 1 at 3.26 and 2 at 3.39 Å)", "Cl3": "1 Be at 2.04 Å, 2 Ga at 2.86 and 3.15 Å and 2 K at 3.18 and 3.33 Å"}, "shortest_distances_of_other_pairs_Å": {"Be–Ga": 3.41, "K–Be": 3.46}, "lowest_mixture_of_other_formulas": [{"formula": "K2BeCl4", "space_group": "Pnma", "share_of_atoms": 0.333, "formation_energy_eV_per_atom": -2.112, "structure_is_from": "the Materials Project"}, {"formula": "BeCl2", "space_group": "I4_1/acd", "share_of_atoms": 0.286, "formation_energy_eV_per_atom": -1.707, "structure_is_from": "the Materials Project"}, {"formula": "KGaCl4", "space_group": "P2_1/c", "share_of_atoms": 0.286, "formation_energy_eV_per_atom": -1.789, "structure_is_from": "the Materials Project"}, {"formula": "Ga", "share_of_atoms": 0.095}], "energy_above_that_mixture_meV_per_atom": 65}, "notes_on_the_results": {"notes": ["DFT reaches this structure both by itself and after a learned potential has taken the relaxation's first steps. No distortion of lower symmetry was looked for, except any that an order of spins or orbitals brings, so the crystal may be unstable against one.", "Through its 4 Cl, Be shares an edge with 1 Ga, and corners with 3 Ga. Through its 5 Cl, Ga shares edges with 1 Be and 2 Ga, and corners with 3 Be. That count leaves out K.", "No moments survive from a start with parallel spins.", "The band gap is indirect, from the zone-boundary point k = (0, 0.5, 0.5) to the zone-boundary point k = (0, 0, 0.5). The least direct gap lies at a point near k = (0.38, 0, 0.28). Here k is in the reciprocal axes of the conventional cell."], "on_the_method": {"known_error": "On compounds with a large volume per atom in our tests, it missed measured formation enthalpies by 0.06 eV per atom and volumes by 1.7% on average. Its competing phases and elements may have used any of our builds. Put on one zero, their energies agreed within 0.13 meV per atom in nine of ten, but about one magnetic run in fifty ended in another state."}}, "run_times": {"relaxation_and_ground_state": ["The learned potential PET-MAD, first guess at the structure, which DFT may not use (14 atoms): 13 s on 4 vCPUs (Intel Xeon).", "r²SCAN+rVV10 single point, 2 runs (14 atoms, 24 k-points, spin-polarised): 17 s each on 4 vCPUs (Intel Xeon).", "r²SCAN+rVV10 relaxation, 4 runs (14 atoms): from 3 s (3×3×3 k-mesh, 2 steps) to 22 s (18 k-points, 6 steps) on 16 vCPUs, summing to 42 s.", "r²SCAN+rVV10 single point with band energies, 2 runs (14 atoms, 30 k-points): 12 s (bands at 63 k-points) and 19 s (bands at 77 k-points) on 16 vCPUs (Intel Xeon).", "Together these used 23 vCPU-minutes."]}}